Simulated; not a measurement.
{"material": "amorphous SiO₂/largely crystalline HfO₂ with an oxide layer of 75% Gd and 25% Mg", "family": "dipole layers between amorphous silica and largely crystalline hafnia", "design": {"dopant": "Gd", "codopant": "Mg", "share": 25}, "added_cations_1e14_per_cm2": {"Gd": 5.44, "Mg": 1.81}, "method": "Learned potentials made this structure. NEP89 quenched the two films, and PET-MAD relaxed them, and then, with every mass set to 25 u, melted the middle of the stack at 5000 K, held it at 3200 K for 4.5 ps, cooled it to 1400 K in 9 ps and then to 100 K, and relaxed it. r²SCAN in VASP at 420 eV (PAW, Γ point, dipole correction) then relaxed it for up to 12 steps, towards 0.12 eV/Å. Atoms tagged 0 stayed where the potentials put them, and those tagged 2 moved as one body. A threshold shift is the vacuum step of a blank, which is the same stack with a layer of HfO₂, less this stack's. The learned potential is poor for open 4f shells, so it melted Y in place of Gd, and only the DFT relaxation tells the two apart. There Gd is trivalent, with its 4f electrons held in the core, so their levels are left out of the gap. Our DFT code has no PAW file of Eu, Gd or Yb with 4f in the core, so VASP calculated these cells. The undoped ones are our DFT code's.", "check_against_measurements": "This method missed its check: for six elements, differences between mean shifts were 0.32 V off, where 0.25 was allowed and predicting no change gives 0.44. That supports a large change's direction, and not its size. The other quantities are unchecked. Measured with Gd alone, in other stacks: about −0.35 V from a cap of unknown dose, though +0.11 V without the gate's silicon overlayer (Caraveo-Frescas et al., Applied Physics Letters, 2012).", "limits": "There is no silicon channel, gate metal or fixed charge, and the layer was put at the interface by hand. The potentials have no explicit long-range electrostatics. PET-MAD's energies favour large dipoles more than r²SCAN's do, so it probably exaggerates differences between layers. The slab's free faces can set its gap. The melt's height is fixed by an assumed volume for each oxide, which the added thickness mostly repeats.", "note": "This is one small glass. Its step scatters from glass to glass by 0.6 to 1.2 V, depending on the layer, so only the mean of many is a prediction. A state's shares are of its weight inside VASP's PAW spheres, and another division would give other shares.", "zero_of_the_shifts": "The blank only adds HfO₂ to HfO₂, which should shift nothing, yet its vacuum step lies 0.26 ± 0.05 V from that of the stack with no layer, for an unknown cause. So the zero of these shifts is unsure by about that much, and those from the blank were mostly more negative than the measured ones.", "threshold_shift_of_all_cells_V": {"mean": -0.456, "standard_error": 0.075, "cells": 126, "mean_from_the_stack_with_no_layer": -0.186}, "r2SCAN": {"vacuum_step_hafnia_less_silica_eV": -0.839, "slab_gap_eV": 4.058, "highest_filled_state_shares": {"O": 0.94, "Si": 0.0, "Hf": 0.06, "Gd": 0.0, "Mg": 0.0}, "lowest_empty_state_shares": {"O": 0.19, "Si": 0.04, "Hf": 0.71, "Gd": 0.06, "Mg": 0.0}, "threshold_shift_V": -1.084, "largest_force_left_eV_per_angstrom": 0.173, "dopants": {"Gd": {"effective_coordination_number": 5.77, "oxygen_bond_angstrom": 2.337, "share_of_its_oxygens_on_Si": 0.48, "share_of_its_oxygens_on_Hf": 0.72}, "Mg": {"effective_coordination_number": 4.17, "oxygen_bond_angstrom": 2.024, "share_of_its_oxygens_on_Si": 0.67, "share_of_its_oxygens_on_Hf": 0.44}}, "Si_O_Si_bridges": 40, "oxygens_on_one_Si": 17, "O_O_bonds": 0}, "structure_from_the_learned_potentials": {"cell_angstrom": [10.5, 10.5, 29.0], "elements": "O O O O O Si O Si O O O O Si O Si O Si O Si O O O O Si O Si Si Si O Si O O O Si O Si Si O Si Si O O Si O O Si O Si O O O O O O O Si Si O O O O Si O O O O O O Si O O Si O O O O Hf O Hf Hf Hf Hf O O O O O O O Hf O O O O O O Hf O Hf Hf O O O O O O Hf O O O O Hf O Hf O O O Hf O Hf O O O O Hf O O O O O Hf Hf Hf O O Hf Hf O O Hf O Hf Hf Hf Gd O O Mg O Gd O O O O O O O O Mg Gd Gd Gd Gd", "tags": "1110100010101001100111111110100100011111110100100011001110100000010000101121112222212122212111212212111121221121212122222211221222121111121121121111111111111111111", "positions_angstrom": [[2.603, 1.938, 11.064], [2.316, 7.773, 9.898], [5.358, 6.814, 13.779], [7.817, 4.798, 7.979], [0.043, 3.772, 11.92], [1.522, 1.25, 6.229], [5.402, 3.393, 7.722], [4.64, 0.647, 6.36], [3.498, 5.78, 14.999], [2.52, 8.545, 5.409], [4.101, 3.914, 9.819], [1.077, 5.396, 6.709], [4.934, 0.046, 9.391], [9.558, 6.74, 7.941], [8.636, 4.002, 6.823], [9.48, 1.065, 9.399], [2.014, 6.836, 11.205], [3.071, 0.876, 6.115], [10.462, 2.067, 8.582], [7.672, 1.467, 14.142], [0.957, 7.375, 12.283], [7.569, 6.95, 9.54], [5.049, 1.32, 10.398], [0.334, 4.387, 10.467], [0.503, 0.133, 11.287], [1.868, 0.771, 11.981], [9.539, 4.874, 14.93], [1.106, 8.886, 6.126], [6.666, 8.041, 11.753], [4.436, 5.568, 5.727], [0.708, 10.421, 5.666], [0.684, 3.114, 9.572], [4.964, 9.688, 5.726], [10.241, 6.297, 6.521], [1.336, 2.779, 5.623], [7.692, 0.043, 13.268], [4.518, 7.074, 15.357], [8.449, 0.581, 11.906], [4.094, 2.579, 10.835], [9.445, 0.091, 10.725], [3.478, 6.6, 11.958], [9.442, 5.094, 10.059], [2.011, 4.146, 6.255], [8.743, 9.173, 10.272], [1.316, 8.785, 7.753], [4.153, 4.334, 8.207], [4.687, 3.1, 12.275], [5.995, 3.208, 6.198], [0.04, 7.7, 5.743], [4.352, 5.691, 7.348], [1.55, 5.425, 10.51], [8.322, 9.106, 13.747], [7.597, 3.036, 6.092], [9.241, 5.176, 5.854], [3.386, 9.997, 9.483], [0.969, 3.38, 13.148], [7.282, 8.387, 10.299], [9.753, 3.099, 7.564], [6.078, 9.402, 9.676], [5.626, 4.54, 5.333], [3.855, 8.33, 7.648], [4.02, 8.399, 6.018], [4.667, 7.1, 5.282], [5.421, 1.825, 5.594], [1.115, 1.322, 7.774], [0.316, 5.838, 15.335], [2.792, 3.655, 7.609], [5.012, 0.698, 7.944], [2.661, 8.774, 8.67], [3.067, 4.83, 5.213], [5.85, 6.651, 16.232], [8.626, 5.834, 8.909], [5.672, 4.053, 14.333], [0.283, 6.005, 18.094], [2.274, 2.092, 23.785], [4.201, 4.985, 17.868], [0.587, 10.058, 19.699], [7.15, 8.082, 18.94], [7.524, 8.49, 23.358], [2.273, 5.903, 22.263], [0.524, 8.491, 23.361], [0.524, 3.239, 23.36], [7.524, 7.016, 21.97], [9.292, 0.452, 20.241], [0.523, 9.741, 21.776], [2.465, 0.837, 16.362], [0.525, 1.768, 21.971], [5.775, 7.345, 23.784], [0.524, 4.491, 21.778], [3.794, 4.233, 19.665], [9.272, 9.784, 23.732], [9.592, 8.866, 18.82], [1.889, 3.373, 19.443], [10.425, 3.53, 14.395], [9.273, 2.092, 23.784], [4.604, 9.994, 17.595], [4.025, 8.489, 23.362], [7.523, 1.767, 21.97], [4.16, 5.043, 13.216], [5.773, 5.903, 22.262], [7.623, 0.45, 17.856], [4.112, 2.36, 18.703], [3.534, 7.368, 16.895], [5.672, 5.384, 20.077], [2.274, 7.343, 23.787], [9.145, 5.876, 20.126], [5.773, 0.654, 22.26], [9.274, 7.343, 23.786], [6.002, 0.01, 13.155], [0.238, 0.93, 18.213], [4.022, 4.489, 21.779], [7.674, 9.892, 19.603], [7.523, 9.74, 21.774], [10.352, 9.651, 16.782], [4.022, 9.739, 21.777], [1.442, 3.229, 16.835], [2.271, 9.784, 23.735], [2.273, 0.654, 22.261], [0.524, 7.018, 21.971], [9.274, 0.655, 22.259], [5.774, 2.094, 23.785], [5.773, 4.535, 23.737], [2.36, 5.688, 20.119], [5.604, 2.002, 16.043], [7.524, 3.239, 23.361], [4.024, 1.767, 21.972], [8.739, 5.952, 13.962], [4.023, 7.016, 21.974], [7.522, 4.49, 21.777], [2.271, 4.534, 23.737], [7.594, 4.425, 19.623], [9.274, 5.904, 22.262], [8.952, 7.063, 18.135], [9.4, 3.487, 19.172], [6.85, 3.063, 18.296], [2.999, 9.373, 16.541], [2.162, 1.798, 18.18], [9.273, 4.533, 23.734], [2.178, 0.664, 20.044], [5.628, 1.152, 18.039], [5.774, 9.785, 23.734], [0.441, 4.763, 19.67], [5.809, 2.03, 14.098], [4.024, 3.239, 23.362], [5.334, 6.996, 18.342], [7.417, 5.67, 18.047], [8.543, 4.143, 16.002], [7.292, 7.249, 13.464], [1.317, 1.749, 13.277], [8.978, 2.188, 17.378], [2.902, 10.174, 12.478], [9.896, 0.82, 15.839], [9.225, 7.996, 16.384], [4.094, 8.625, 14.863], [1.142, 8.973, 15.412], [6.027, 0.505, 19.979], [1.55, 9.217, 18.02], [2.335, 4.194, 13.288], [1.018, 1.816, 15.368], [10.354, 7.709, 14.122], [6.254, 4.379, 16.473], [4.555, 8.761, 12.672], [2.031, 5.399, 16.692]]}, "structure_after_r2SCAN": {"cell_angstrom": [10.5, 10.5, 29.0], "elements": "O O O O O Si O Si O O O O Si O Si O Si O Si O O O O Si O Si Si Si O Si O O O Si O Si Si O Si Si O O Si O O Si O Si O O O O O O O Si Si O O O O Si O O O O O O Si O O Si O O O O Hf O Hf Hf Hf Hf O O O O O O O Hf O O O O O O Hf O Hf Hf O O O O O O Hf O O O O Hf O Hf O O O Hf O Hf O O O O Hf O O O O O Hf Hf Hf O O Hf Hf O O Hf O Hf Hf Hf Gd O O Mg O Gd O O O O O O O O Mg Gd Gd Gd Gd", "tags": "1110100010101001100111111110100100011111110100100011001110100000010000101121112222212122212111212212111121221121212122222211221222121111121121121111111111111111111", "positions_angstrom": [[2.614, 1.999, 11.055], [2.346, 7.774, 9.888], [5.4, 6.916, 13.743], [7.817, 4.798, 7.979], [0.089, 3.82, 11.911], [1.522, 1.25, 6.229], [5.402, 3.393, 7.722], [4.64, 0.647, 6.36], [3.607, 5.889, 14.994], [2.52, 8.545, 5.409], [4.12, 3.942, 9.818], [1.077, 5.396, 6.709], [4.929, 0.068, 9.399], [9.558, 6.74, 7.941], [8.636, 4.002, 6.823], [9.462, 1.08, 9.378], [2.072, 6.826, 11.188], [3.071, 0.876, 6.115], [10.462, 2.067, 8.582], [7.749, 1.564, 14.149], [1.045, 7.388, 12.281], [7.588, 6.977, 9.533], [5.044, 1.349, 10.396], [0.357, 4.402, 10.447], [0.5, 0.215, 11.285], [1.87, 0.848, 11.977], [9.634, 5.012, 14.92], [1.106, 8.886, 6.126], [6.733, 8.083, 11.765], [4.436, 5.568, 5.727], [0.708, 10.421, 5.666], [0.687, 3.116, 9.562], [4.964, 9.688, 5.726], [10.241, 6.297, 6.521], [1.336, 2.779, 5.623], [7.729, 0.149, 13.267], [4.602, 7.218, 15.329], [8.449, 0.663, 11.877], [4.114, 2.623, 10.852], [9.446, 0.14, 10.72], [3.551, 6.583, 11.896], [9.455, 5.096, 10.046], [2.011, 4.146, 6.255], [8.76, 9.214, 10.27], [1.316, 8.785, 7.753], [4.153, 4.334, 8.207], [4.715, 3.15, 12.284], [5.995, 3.208, 6.198], [0.04, 7.7, 5.743], [4.352, 5.691, 7.348], [1.574, 5.438, 10.471], [8.371, 9.216, 13.73], [7.597, 3.036, 6.092], [9.241, 5.176, 5.854], [3.382, 10.009, 9.477], [1.021, 3.477, 13.146], [7.308, 8.414, 10.299], [9.753, 3.099, 7.564], [6.073, 9.426, 9.707], [5.626, 4.54, 5.333], [3.855, 8.33, 7.648], [4.02, 8.399, 6.018], [4.667, 7.1, 5.282], [5.421, 1.825, 5.594], [1.115, 1.322, 7.774], [0.421, 5.964, 15.312], [2.792, 3.655, 7.609], [5.012, 0.698, 7.944], [2.661, 8.774, 8.67], [3.067, 4.83, 5.213], [5.973, 6.864, 16.177], [8.626, 5.834, 8.909], [5.784, 4.169, 14.28], [0.41, 6.255, 18.071], [2.439, 2.351, 23.735], [4.405, 5.188, 17.845], [0.752, 10.31, 19.666], [7.342, 8.325, 18.933], [7.689, 8.749, 23.308], [2.437, 6.163, 22.213], [0.688, 8.75, 23.31], [0.689, 3.498, 23.31], [7.689, 7.276, 21.92], [9.458, 0.713, 20.189], [0.688, 10.0, 21.726], [2.643, 0.998, 16.332], [0.689, 2.027, 21.92], [5.94, 7.604, 23.734], [0.689, 4.75, 21.727], [3.953, 4.472, 19.618], [9.436, 10.043, 23.681], [9.766, 9.103, 18.806], [2.036, 3.741, 19.152], [10.472, 3.656, 14.376], [9.437, 2.351, 23.734], [4.759, 10.139, 17.597], [4.189, 8.749, 23.311], [7.687, 2.026, 21.92], [4.229, 5.13, 13.222], [5.938, 6.162, 22.212], [7.725, 0.666, 17.846], [4.244, 2.568, 18.679], [3.646, 7.532, 16.849], [5.832, 5.639, 20.047], [2.438, 7.602, 23.736], [9.294, 6.141, 20.095], [5.937, 0.913, 22.21], [9.438, 7.602, 23.735], [6.046, 0.132, 13.16], [0.42, 1.132, 18.149], [4.186, 4.748, 21.729], [7.847, 10.14, 19.586], [7.688, 10.0, 21.724], [10.517, 9.813, 16.789], [4.186, 9.999, 21.727], [1.539, 3.339, 16.687], [2.436, 10.044, 23.684], [2.438, 0.914, 22.211], [0.689, 7.277, 21.921], [9.438, 0.914, 22.209], [5.938, 2.353, 23.735], [5.938, 4.794, 23.686], [2.523, 5.925, 20.096], [5.72, 2.16, 16.054], [7.688, 3.498, 23.31], [4.188, 2.026, 21.921], [8.813, 6.084, 13.97], [4.188, 7.275, 21.924], [7.686, 4.75, 21.727], [2.435, 4.793, 23.687], [7.742, 4.667, 19.581], [9.438, 6.163, 22.211], [9.078, 7.3, 18.154], [9.557, 3.762, 19.139], [6.975, 3.276, 18.324], [3.146, 9.535, 16.527], [2.311, 2.026, 18.103], [9.438, 4.792, 23.684], [2.302, 0.971, 20.009], [5.747, 1.329, 18.04], [5.939, 10.044, 23.683], [0.583, 5.036, 19.643], [5.904, 2.159, 14.112], [4.188, 3.498, 23.311], [5.475, 7.279, 18.321], [7.57, 5.902, 18.017], [8.654, 4.31, 16.02], [7.353, 7.351, 13.502], [1.352, 1.838, 13.271], [9.111, 2.387, 17.35], [2.885, 10.239, 12.478], [10.022, 0.93, 15.811], [9.373, 8.186, 16.394], [4.198, 8.77, 14.827], [1.3, 9.124, 15.425], [6.178, 0.729, 19.968], [1.738, 9.436, 18.025], [2.397, 4.279, 13.278], [1.148, 1.892, 15.332], [10.456, 7.862, 14.125], [6.341, 4.573, 16.466], [4.616, 8.865, 12.621], [2.135, 5.511, 16.709]]}, "run_times": ["melt and quench of 2 cells with the learned potential PET-MAD, 64 runs (163 atoms): 2,871 to 4,697 s each on 4 vCPUs (AMD EPYC).", "r²SCAN relaxation in VASP, 126 runs (163 atoms): 988 to 4,144 s each on 16 vCPUs (AMD EPYC, Intel Xeon).", "HSE06 single point in VASP, 4 runs (163 atoms): 1,244 to 1,640 s each on 16 vCPUs (AMD EPYC, Intel Xeon)."]}